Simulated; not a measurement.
{"formula": "BaMg2PtAg", "space_group": "I4mm", "property": "orbital make-up of the electronic states", "method": {"name": "r²SCAN, with Löwdin's projections of the states", "program": "our DFT code", "known_error": "In our tests on 61 crystals, our DFT code and VASP agreed within 0.05 eV on a centre and 1 point on a share nine times in ten, but another choice of orbitals often changes a share by 10 to 60% of itself, and typically moves a centre by 0.1 eV, or by 0.3 for an early metal's d and 0.7 for a metal's p."}, "notes": ["Our DFT code projects the states on free atoms' orbitals, made orthogonal by Löwdin's method, and our own script averages over energy, so counts and shares are approximate.", "A shell's centre is the mean energy of the middle 80% of its filled states, over all its element's atoms, and its marks are the means around their 10% and 90% points. Its count includes its share of the bonds, so a formally empty shell has one too.", "Energies are from the Fermi level, and states are counted down to −12 eV, or −17 for Ba 5p. A shell may have gaps between its marks, so its centre is a mean and needn't be a level. Weight in a distant band can pull a mark far out, and the centre too.", "Densities of states are of both spins, and are converged to about 5%, except beside narrow peaks and in dips. Those at the Fermi level are averaged over about 0.1 eV, so beside a steep edge they take in its tail.", "The empty d shell of Ba is projected on for the shares, and not for the counts.", "The d shell of Ba is wide enough to take in part of the neighbours' states, so its weight at the Fermi level can be too high.", "These states are calculated without spin–orbit coupling, which would split Ba 5p and Pt 5d."], "caution": "Some of these results are doubtful; see the notes after them.", "structure": {"cell": {"a": 4.459, "c": 12.334}, "sites": [["Ba", "2a", 0, 0, 0], ["Mg", "4b", 0, 0.5, 0.2365], ["Pt", "2a", 0, 0, 0.6146], ["Ag", "2a", 0, 0, 0.3843]], "relaxed_in": "r²SCAN", "starting_structure": "a calculated one from the Open Quantum Materials Database"}, "values": {"filled_shells": {"Ba 5p": {"electrons_per_atom": 6.0, "centre_eV": -13.79, "lower_mark_eV": -13.9, "upper_mark_eV": -13.6}, "Pt 5d": {"electrons_per_atom": 9.5, "centre_eV": -2.99, "lower_mark_eV": -3.7, "upper_mark_eV": -2.4}, "Ag 4d": {"electrons_per_atom": 9.9, "centre_eV": -5.26, "lower_mark_eV": -5.5, "upper_mark_eV": -4.8}}, "states_at_the_fermi_level_per_eV_per_atom": 0.44, "mean_states_per_eV_per_atom_in_ranges_from_the_fermi_level": {"−1.5 to 0 eV": 0.37, "−0.3 to 0 eV": 0.39, "0 to 0.3 eV": 0.47, "0 to 1.5 eV": 0.6}, "shares_at_the_fermi_level_percent": {"Ba 5d": 33, "Pt 5d": 7, "Ag 4d": 2, "the rest": 59}, "states_at_the_fermi_level_per_eV_per_atom_of_its_element": {"Ba 5d": 0.72, "Pt 5d": 0.15, "Ag 4d": 0.035}}, "ground_state": {"method": "r²SCAN", "program": "our DFT code", "energy_above_hull_meV_per_atom": 45, "magnetic_order": "none"}, "notes_on_the_results": {"notes": ["Within 1.5 eV of the Fermi level the density of states, per eV and atom and averaged over about 0.1 eV, is highest (0.78) at +1.25 eV. Within 1.5 eV of the Fermi level it is lowest (0.19) at the lower end of that range.", "The rest of the states lies in shells that aren't named, such as most elements' outer s, or in no orbital, as between the atoms. At the Fermi level it is so large that the named shells are a poor description. Most metals' empty p shells aren't projected on, so their neighbours' counts and shares take in part of that weight."]}, "run_times": {"this_property": ["Our DFT code, r²SCAN single point with density of states, 2 runs (5 atoms, 9×9×9 k-mesh, 16×16×16 k-mesh for the density of states): 21 to 24 s each on 16 vCPUs (AMD EPYC).", "Of these, the runs added for the analysis of the shells (methods run: r²SCAN) used 5.6 vCPU-minutes.", "Of these, the runs added for the analysis of the Fermi level (methods run: r²SCAN) used 6.4 vCPU-minutes.", "A calculation may also rest on runs that weren't added for it."]}}